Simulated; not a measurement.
{"formula": "Cu6IO8Br", "space_group": "Fm-3m", "property": "band gap", "method": {"name": "HSE06, without phonons or spin–orbit coupling, but for the values that name the coupling", "program": "dft", "known_error": "In our tests on nine magnetic oxides of copper, HSE06's gap was always wider than the measured one, by 1.4 eV on average."}, "notes": ["Whether the gap is direct is judged in the zone of the magnetic cell, which is twice as large as the crystal's primitive cell and folds its bands.", "Excitations within a partly filled d shell can absorb light far below this gap.", "That is with the moments along c, and is only an estimate, since a magnet's band edges may be other states in the two methods.", "The remaining notes are on the crystal's structure and ground state.", "r²SCAN can choose the wrong magnetic order, or give one to a crystal that really has none."], "caution": "The crystal's structure or ground state is in some doubt; see the notes after the results.", "structure": {"cell": {"a": 9.248}, "sites": [["Cu", "24d", 0, 0.25, 0.25], ["I", "4a", 0, 0, 0], ["Br", "4b", 0.5, 0.5, 0.5], ["O", "32f", 0.141, 0.141, 0.141]], "relaxed_in": "r²SCAN", "starting_structure": "a calculated one, made by putting other elements into a structure from the Materials Project or the Crystallography Open Database and relaxing it with the learned potential PET-OMat"}, "values": {"band_gap_eV": 2.82, "gap_type": "indirect", "least_direct_gap_eV": 2.92, "band_gap_with_spin_orbit_eV": 2.81, "sizes_of_the_largest_moments_within_atomic_spheres_μB": {"Cu": 0.72}}, "ground_state": {"method": "r²SCAN", "program": "dft", "energy_above_hull_meV_per_atom": 6, "band_gap_eV": 0.55, "band_gap_with_spin_orbit_eV": 0.54, "magnetic_order": "antiferromagnetic"}, "notes_on_the_results": {"notes": ["The gap with spin–orbit coupling is HSE06's, less the 0.01 eV that the coupling takes from the gap in r²SCAN on this structure.", "The remaining notes are on the crystal's structure and ground state.", "In its magnetic order, a distortion shifts atoms by up to 0.06 Å, which is averaged out in the structure that is given."]}, "run_times": {"this_property": ["HSE06 single point (32 atoms, 32 k-points, spin-polarised): 70 s on 16 vCPUs (AMD EPYC)."]}}